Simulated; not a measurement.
{"formula": "RbEuPSe4", "space_group": "P2_1/m", "property": "orbital make-up of the electronic states", "method": {"name": "r²SCAN+rVV10, with Löwdin's projections of the states", "program": "our DFT code", "known_error": "In our tests on 61 crystals, our DFT code and VASP agreed within 0.05 eV on a centre and 1 point on a share nine times in ten, but another choice of orbitals often changes a share by 10 to 60% of itself, and typically moves a centre by 0.1 eV, or by 0.3 for an early metal's d and 0.7 for a metal's p."}, "notes": ["Our DFT code projects the states on free atoms' orbitals, made orthogonal by Löwdin's method, and our own script averages over energy, so counts and shares are approximate.", "A shell's centre is the mean energy of the middle 80% of its filled states, over all its element's atoms, and its marks are the means around their 10% and 90% points. Its count includes its share of the bonds, so a formally empty shell has one too.", "Energies are from the valence-band top, and states are counted down to −12 eV, or −17 for Rb 4p, Eu 5d, P 3p and Se 4p. A shell may have gaps between its marks, so its centre is a mean and needn't be a level. Weight in a distant band can pull a mark far out, and the centre too.", "The shares of the highest filled and the lowest empty state are means over any states that are degenerate with them. Those within 0.3 eV can differ, since a flatter band nearby can outweigh that state.", "The rest of the states lies in shells that aren't named, such as most elements' outer s, or in no orbital, as between the atoms. Most metals' empty p shells aren't projected on, so their neighbours' counts and shares take in part of that weight.", "The d shell of Eu is wide enough to take in part of the neighbours' states, so its weight in the filled states can be too high.", "These states are calculated without spin–orbit coupling, which would split Eu 4f, Rb 4p and Se 4p.", "The remaining notes are on the crystal's structure and ground state.", "r²SCAN can make the volume of a compound of divalent Eu 5% too small.", "r²SCAN puts europium's filled 4f states too high, so the real gap may be much wider than r²SCAN's.", "r²SCAN+rVV10 can choose the wrong magnetic order, or give one to a crystal that really has none."], "caution": "The crystal's structure or ground state is in some doubt; see the notes after the results.", "structure": {"cell": {"a": 6.745, "b": 6.962, "c": 9.283, "beta": 108.65}, "sites": [["Rb", "2e", 0.2212, 0.25, 0.4283], ["Eu", "2e", 0.273, 0.25, 0.9544], ["P", "2e", 0.6956, 0.25, 0.8091], ["Se", "2e", 0.8779, 0.25, 0.0544], ["Se", "2e", 0.8957, 0.25, 0.6628], ["Se", "4f", 0.4867, 0.5038, 0.7657]], "relaxed_in": "r²SCAN+rVV10", "starting_structure": "a calculated one, made by putting other elements into a structure from the Materials Project or the Crystallography Open Database and relaxing it with the learned potential PET-OMat"}, "values": {"filled_shells": {"Rb 4p": {"electrons_per_atom": 6.0, "centre_eV": -12.24, "lower_mark_eV": -12.3, "upper_mark_eV": -12.2}, "Eu 5d": {"electrons_per_atom": 1.4, "centre_eV": null, "lower_mark_eV": null, "upper_mark_eV": -2.3}, "Eu 4f": {"electrons_per_atom": 6.9, "centre_eV": -0.07, "lower_mark_eV": -0.1, "upper_mark_eV": 0.0}, "P 3p": {"electrons_per_atom": 2.9, "centre_eV": null, "lower_mark_eV": null, "upper_mark_eV": -5.9}, "Se 4p": {"electrons_per_atom": 4.6, "centre_eV": -3.61, "lower_mark_eV": -6.8, "upper_mark_eV": -2.2}}, "shares_within_0.3_eV_of_the_valence_band_top_percent": {"Eu 4f": 97, "Se 4p": 2, "the rest": 1}, "shares_within_0.3_eV_of_the_conduction_band_bottom_percent": {"Se 4p": 44, "Eu 4f": 14, "Eu 5d": 6, "P 3p": 1, "the rest": 35}, "shares_of_the_highest_filled_state_percent": {"Eu 4f": 96, "Se 4p": 3}, "shares_of_the_lowest_empty_state_percent": {"Eu 4f": 45, "Se 4p": 28, "Eu 5d": 4, "the rest": 23}}, "ground_state": {"method": "r²SCAN+rVV10", "program": "our DFT code", "energy_above_hull_meV_per_atom": 4, "magnetic_order": "antiferromagnetic", "kind_of_order_is_decided_in_this_method": false}, "notes_on_the_results": {"notes": ["Part of Eu 5d lies far down, among the s bands, which pull its lower mark down to −14.6 eV, and can pull its centre too, which comes out at −5.36 eV, so neither is given as a value.", "Part of P 3p lies far down, among the s bands, which pull its lower mark down to −14.3 eV, and can pull its centre too, which comes out at −8.07 eV, so neither is given as a value.", "The highest energy at which Rb 4p holds most of the states is −12.12 eV, and the next band begins 1.55 eV above that.", "The remaining notes are on the crystal's structure and ground state.", "The magnetic order is undecided, since the lowest states are too close to rank with confidence."]}, "run_times": {"this_property": ["Our DFT code, r²SCAN+rVV10 single point with density of states (28 atoms, 60 k-points, 252-point k-mesh for the density of states, spin-polarised): 6.9 min on 16 vCPUs (Intel Xeon)."]}}